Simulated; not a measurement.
{"formula": "Na4AlSbO6", "space_group": "C2", "property": "effective masses", "method": {"name": "r²SCAN without spin–orbit coupling or phonons, as the bare bands' conductivity masses, averaged over each edge's carriers at 300 K", "program": "The DFT code and BoltzTraP2 26.3.1", "known_error": "We have no test on bands as narrow as its holes', whose masses depend strongly on the functional, and whose real carriers often hop as small polarons, while in our tests the electrons' masses of 12 semiconductors were 8% off HSE06's."}, "notes": ["A carrier's mass is the harmonic mean over directions.", "The distance to the next band is the least at one k-point, among the states within 0.1 eV of the edge.", "Coordinates of k are in the reciprocal axes of the conventional cell.", "The remaining notes are on the crystal's structure and ground state.", "The gap in r²SCAN is typically 20 to 30% too narrow, by our tests."], "values": {"electron_mass_mₑ": 0.42, "electron_masses_by_direction_mₑ": {"at 3° from a": 0.39, "along b": 0.4, "at 3° from the normal to the ab plane": 0.5}, "electron_density_of_states_mass_mₑ": 0.42, "effective_density_of_conduction_states_at_300_K_per_cm3": 6.8e+18, "conduction_bottom_at": "Γ", "distance_to_the_next_conduction_band_eV": 3.78, "hole_mass_mₑ": 11, "hole_masses_by_direction_mₑ": {"at 9° from [10−1]": 8.0, "at 14° from [101]": 11, "along b": 15}, "hole_density_of_states_mass_mₑ": 20, "effective_density_of_valence_states_at_300_K_per_cm3": 2.2e+21, "valence_top_at": "near k = (0.38, 0.38, −0.14)", "distance_to_the_next_valence_band_eV": 0.01}, "structure": {"cell": {"a": 5.307, "b": 9.189, "c": 5.678, "beta": 108.54}, "sites": [["Na", "2a", 0, 0, 0], ["Na", "2a", 0, 0.3141, 0], ["Na", "2a", 0, 0.6641, 0], ["Na", "2b", 0, 0.1578, 0.5], ["Al", "2b", 0, 0.8256, 0.5], ["Sb", "2b", 0, 0.4907, 0.5], ["O", "4c", 0.1936, 0.6609, 0.7031], ["O", "4c", 0.238, 0.8444, 0.2972], ["O", "4c", 0.2471, 0.4685, 0.2968]], "relaxed_in": "r²SCAN", "starting_structure": "a calculated one from the Open Quantum Materials Database"}, "ground_state": {"method": "r²SCAN", "program": "dft", "energy_above_hull_meV_per_atom": 20, "magnetic_order": "none"}, "run_times": {"this_property": ["r²SCAN single point with band energies, 5 runs (12 atoms, 84 k-points): from 11 s (bands at 129 k-points) to 26 s (bands at 320 k-points) on 16 vCPUs (Intel Xeon), summing to 91 s.", "r²SCAN single point with band energies (12 atoms, 84 k-points, bands at 1 k-point): 13 s on 4 vCPUs (Intel Xeon).", "BoltzTraP2, band interpolation and Boltzmann transport (12 atoms, 8 bands, 649 irreducible k-points): 13 s on 4 vCPUs (AMD EPYC).", "Together these used 26 vCPU-minutes."]}}